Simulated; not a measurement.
{"formula": "Y3MgN", "space_group": "Pm-3m", "property": "electron–phonon coupling and superconductivity", "method": {"name": "Harmonic phonons and their coupling to the electrons by linear response in r²SCAN, without spin–orbit coupling, and then the isotropic Eliashberg equations, with an assumed μ* of 0.13, the conventional value (arXiv:cond-mat/9604124), which we take at the phonons' root mean square energy", "program": "dft", "known_error": "In our tests on 39 superconductors it gave 0.3 to 5.5 times the measured transition temperature, and typically 1.3 times, on 20 its λ was typically 1.5 times the value inferred from experiment, and a few metals that hardly superconduct, or don't, got transitions of up to 12 K."}, "notes": ["The mesh of phonons stands for a supercell 15 Å wide. The electrons' smearing of 0.4 eV, with which the phonons were calculated, can hide a weak charge-density wave. For the sums over the Fermi surface, the phonons and their coupling were interpolated onto a much denser mesh.", "A transition temperature of zero means that none was found down to 0.1 K."], "caution": "Some of these results are doubtful; see the notes after them.", "structure": {"cell": {"a": 4.88}, "sites": [["Y", "3c", 0, 0.5, 0.5], ["Mg", "1a", 0, 0, 0], ["N", "1b", 0.5, 0.5, 0.5]], "relaxed_in": "r²SCAN", "starting_structure": "a calculated one, made by putting other elements into a structure from the Materials Project or the Crystallography Open Database and relaxing it with the learned potential PET-OMat"}, "values": {"electron_phonon_coupling_lambda": 0.32, "lambda_by_the_element_that_moves": {"Y": 0.27, "Mg": 0.04, "N": 0.02}, "three_lowest_branches_share_of_lambda_percent": 64, "most_strongly_coupled_share_of_the_zone_that_gives_half_of_lambda_percent": 12, "superconducting_temperature_K": 0.0, "superconducting_temperature_at_other_mu_star_K": {"0.10": 0, "0.16": 0}, "superconducting_temperature_anisotropic_K": 0.0, "sommerfeld_coefficient_with_phonon_enhancement_mJ_per_K2_per_mol_of_formula_units": 9.1, "states_of_both_spins_at_fermi_level_per_eV_per_atom": 0.59, "plasma_energy_eV": 1.7, "root_mean_square_fermi_speed_1e6_m_per_s": 0.21, "coupling_weighted_logarithmic_mean_phonon_energy_meV": 10, "coupling_weighted_root_mean_square_phonon_energy_meV": 17, "lambda_times_mean_square_phonon_energy_meV2": 89, "phonon_energy_below_which_half_of_lambda_lies_meV": 9.5, "highest_phonon_energy_meV": 51}, "ground_state": {"method": "r²SCAN", "program": "dft", "energy_above_hull_meV_per_atom": 2, "magnetic_order": "none"}, "notes_on_the_results": {"notes": ["The density of states is averaged over much less than 0.1 eV, and a mean over that range differs from it.", "With an eighth of the points on the mesh for the Fermi surface, λ comes out 4% lower. The density of states on the mesh for the Fermi surface is 4% below the converged one, so λ is probably about as much too low. The figure that is given for the states at the Fermi level is the converged one, and not the mesh's. The phonons' own mesh wasn't refined. The phonons were calculated directly at none of the wavevectors that would double the primitive cell, so an instability there could be missed."]}, "run_times": {"this_property": ["r²SCAN single point, 2 runs (5 atoms): 3 s (686 k-points) and 4 s (5×5×5 k-mesh) on 4 vCPUs (Intel Xeon 6975P-C).", "r²SCAN relaxation (5 atoms, 500 k-points, 2 steps): 5 s on 4 vCPUs (Intel Xeon 6975P-C).", "r²SCAN DFPT electron–phonon coupling with its ground state, Boltzmann resistivity and Eliashberg equations (5 atoms, 6×6×6 k-mesh, 3×3×3 q-mesh, 18×18×18 fine k- and q-mesh): 4.1 min on 16 vCPUs (AMD EPYC).", "Together these used 66 vCPU-minutes."]}}